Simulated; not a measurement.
{"formula": "Rb2Pt3NpO12", "space_group": "R-3m", "property": "band gap", "method": {"name": "HSE06, without phonons or spin–orbit coupling", "program": "dft"}, "notes": ["HSE06 exaggerates a metal's splitting of the spins, and can make a half-metal of one that really has no such gap, or no moments.", "The calculation keeps the crystal's symmetry, so it could miss a gap that needs orbitals or charges to order, or atoms to pair.", "Spin–orbit coupling, which is left out, can open a gap in a partly filled 4d or 5d shell.", "The remaining notes are on the crystal's structure and ground state.", "Without a U, r²SCAN can turn an insulating oxide or halide with moments into a metal.", "r²SCAN can give a metal moments that are too large, or that the real one lacks, and can choose the wrong order."], "caution": "Some of these results are doubtful; see the notes after them.", "values": {"band_gap_eV": 0.0, "gap_of_one_spin_eV": 2.18, "sizes_of_the_largest_moments_within_atomic_spheres_μB": {"O": 0.31, "Pt": 0.27}}, "structure": {"cell": {"a": 7.136, "c": 18.541}, "sites": [["Rb", "6c", 0, 0, 0.3823], ["Pt", "9d", 0.5, 0, 0.5], ["Np", "3a", 0, 0, 0], ["O", "18h", 0.1322, 0.8678, 0.9376], ["O", "18h", 0.1363, 0.8637, 0.1906]], "relaxed_in": "r²SCAN", "starting_structure": "a calculated one from the Alexandria database"}, "ground_state": {"method": "r²SCAN", "program": "dft", "energy_above_hull_meV_per_atom": 72, "band_gap_eV": 0.0, "band_gap_with_spin_orbit_eV": 0.0, "magnetic_order": "ferromagnetic", "kind_of_order_is_decided_in_this_method": false}, "notes_on_the_results": {"notes": ["The bands touch, cross or nearly do, so any gap is under 0.05 eV.", "The band edges aren't followed once the gap has closed, so how far the bands overlap or have crossed is unknown.", "It is a half-metal in HSE06: the majority spin has a gap of 2.18 eV, with the Fermi level about 0.9 eV above the gap's lower edge.", "In r²SCAN it is a half-metal too.", "The remaining notes are on the crystal's structure and ground state.", "The magnetic order is undecided, since the lowest states are too close to rank with confidence.", "Spin–orbit coupling takes the ground state's density of states at the Fermi level from 0.09 to 0.18 per eV per atom."], "on_the_method": {"known_error": "In our tests HSE06 and r²SCAN disagreed on which magnets are half-metals, as on Co₂MnSi and Co₂FeSi, and we have no test of one spin's gap against measurement."}}, "run_times": {"this_property": ["HSE06 single point with band energies (18 atoms, 4×4×4 k-mesh, bands at 5 k-points, spin-polarised): 4.4 min on 16 vCPUs (Intel Xeon).", "PBEsol+U single point, 2 runs (18 atoms, 2×2×2 k-mesh, spin-polarised): 14 to 21 s each on 4 vCPUs (Intel Xeon).", "HSE06 single point (18 atoms, 4×4×4 k-mesh, spin-polarised): 84 s on 16 vCPUs (AMD EPYC).", "Together these used 95 vCPU-minutes."]}}